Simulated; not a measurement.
{"property": "how strain changes a hop's barrier", "host": "fcc Ir", "formula": "Ir", "defect": "Cu on a site of Ir paired with a vacancy of Ir", "symbol": "Cu_Ir–v_Ir", "method": "Plane-wave PAW DFT, in a supercell of 108 sites with 4×4×4 k-points, Methfessel–Paxton smearing of 0.2 eV and the defect's own symmetry, at 0 K and without vibrations, dispersion or spin–orbit coupling. The starts are the lowest form and the highest saddle of the lowest path for long-range travel that a search with elastic bands had found in r²SCAN, without strain and with an older build. That path keeps the vacancy within 3.9 Å of the guest. PBEsol relaxed the atoms to 0.005 eV/Å without strain, and to 0.01 at each strain of the series. The saddle, to twice those forces, came from a minimum-mode search on 2×2×2 k-points that tested its curvature and order once but not its ends, and was mostly followed by relaxations across that mode and our own Newton steps along it. r²SCAN and RPBE each moved the atoms again, without strain. Each method has its own lattice and elastic constants, and its cutoff's middle is 390 eV in PBEsol, 570 eV in r²SCAN and 390 eV in RPBE. Each relaxed cell was searched for lower electronic states of that symmetry. A strained one starts from the unstrained structure and magnetic order, so another form may come lower under strain. Dipoles come from the stress less the perfect supercell's, averaged over the defect's own symmetry.", "known_error": "This kind missed its check against measurements. The main methods missed five measured migration volumes, all small and four of them in metals, by 93% of their mean size on average, and one in its sign. PBEsol came within 15% on average of ten activation volumes of diffusion in Cu, Ag, Au and Al, but those are mostly the vacancy's formation. Five interstitials' anisotropies at rest in bcc metals came within 4% on average, though four were measured only as one range. No compound or saddle's anisotropy was checked. The k-mesh suits the barrier and the migration volume, in which its error mostly cancels, but is coarse for each state's own relaxation volume and dipole. ", "definitions": "Strain and stress are positive in tension. The conventional cell's a lies along x and its b in the plane of x and y, and tensors are listed as xx, yy, zz, yz, xz and xy. The elastic dipole is minus the formation energy's slope in the strain, with the atoms' chemical potentials fixed. The relaxation volume is that energy's slope in the pressure, where 1 Å³ is 6.24 meV/GPa. It's the crystal's change of volume at a fixed number of sites. An atom's listed neighbours are only its nearest, and may leave out bonds that are over about a tenth longer. So these volumes and the series leave out the new site that a vacancy's atom may take elsewhere, which its formation volume and enthalpy would include. The barrier is the saddle's energy over the lowest form's, which needn't lie beside it, and leaves out the defect's formation. The migration dipole is the saddle's less the mean over the lowest form's orientations, and a positive migration volume means that pressure raises the barrier. Under biaxial strain the crystal is a film on the named plane with a free face, and under uniaxial stress a bar along the named direction with free sides, both by linear elasticity. Slopes are for the printed orientation under each equivalent plane or direction. The series takes at each sign the one that lowers the energy most, as if the defect could turn, and does so for the form and the saddle separately, so it gives the easiest copy of this hop, which needn't be enough for long-range travel. The barrier's slopes hold only while a strain splits the lowest form's orientations by less than kT.", "notes": ["Another form lay within 0.15 eV of the lowest, and could fall below it under strain."], "host_crystal": {"space_group": "Fm-3m", "a_b_c_Å": {"PBEsol": [3.83, 3.83, 3.83], "r²SCAN": [3.845, 3.845, 3.845], "RPBE": [3.886, 3.886, 3.886]}, "volume_per_atom_Å3": {"PBEsol": 14.05, "r²SCAN": 14.21, "RPBE": 14.67}, "bulk_modulus_GPa": {"PBEsol": 387, "r²SCAN": 378, "RPBE": 332}, "elastic_constants_in_PBEsol_GPa": {"C11": 649, "C12": 257, "C44": 286}}, "lowest_form": {"structure_in_PBEsol": {"point_group_within_0.04_Å": "mm2", "in_words": "One Cu has 11 Ir at 2.66 to 2.78 Å, and lies on a site of Ir, which in the perfect crystal has 12 neighbours at a mean 2.71 Å. A site of Ir, which in the perfect crystal has 12 neighbours at a mean 2.71 Å, is empty, with 1 Cu at 2.62 Å and 11 Ir at 2.66 to 2.69 Å from its middle.", "nearest_atoms_Å": ["Cu -0.93 -0.93 0.00", "Ir 0.93 -0.97 1.91", "Ir -0.96 2.80 0.00", "Ir -0.97 0.93 1.91", "Ir 2.80 -0.96 0.00", "Ir 0.93 -0.97 -1.91", "Ir -0.97 0.93 -1.91", "Ir 0.93 2.82 1.89", "Ir 2.81 2.81 0.00", "Ir 2.82 0.93 1.89", "Ir 0.93 2.82 -1.89", "Ir 2.82 0.93 -1.89", "Ir -2.87 0.93 0.00", "Ir 0.93 -2.87 0.00", "Ir -2.90 -0.99 1.91", "Ir -0.99 -2.90 1.91", "Ir -2.90 -0.99 -1.91", "Ir -0.99 -2.90 -1.91", "Ir -2.90 -2.90 0.00"]}, "Bader_charges_and_volumes_in_PBEsol": "Cu +0.32 e and 10.6 Å³", "elastic_dipole_eV": {"PBEsol": [-16.5, -16.5, -16.2, 0.0, 0.0, 0.7], "r²SCAN": [-16.3, -16.3, -15.9, 0.0, 0.0, 0.8], "RPBE": [-14.0, -14.0, -13.4, 0.0, 0.0, 0.5]}, "relaxation_volume_Å3": {"PBEsol": -6.8, "r²SCAN": -6.9, "RPBE": -6.6}}, "saddle": {"structure_in_PBEsol": {"point_group_within_0.04_Å": "m", "in_words": "One Cu has 10 Ir at 2.42 to 2.73 Å, and lies 0.23 Å from a site of Ir, which in the perfect crystal has 12 neighbours at a mean 2.71 Å. One Ir lies between the sites, with 1 Cu at 2.42 Å and 3 Ir at 2.45 to 2.54 Å. A site of Ir, which in the perfect crystal has 12 neighbours at a mean 2.71 Å, is empty, with 10 Ir at 2.59 to 2.82 Å and 1 Cu at 2.91 Å from its middle. A second has the same distances.", "nearest_atoms_Å": ["Cu -1.56 -0.75 -0.75", "Ir 0.46 0.19 0.19", "Ir -1.45 1.27 1.27", "Ir 2.59 -0.71 -0.71", "Ir 2.51 1.24 1.24", "Ir -3.30 -2.62 -0.68", "Ir -3.30 -0.68 -2.62", "Ir 0.55 -2.48 -0.62", "Ir 0.55 -0.62 -2.48", "Ir -1.37 -2.60 -2.60", "Ir 0.56 3.09 1.19", "Ir 0.56 1.19 3.09", "Ir -3.28 1.25 -0.68", "Ir -3.28 -0.68 1.25", "Ir 0.56 -2.56 3.13", "Ir 0.56 3.13 -2.56", "Ir -1.35 3.14 -0.69", "Ir -1.35 -0.69 3.14", "Ir 2.45 3.14 -0.69", "Ir -1.35 -2.58 1.25"]}, "Bader_charges_and_volumes_in_PBEsol": "Cu +0.28 e and 9.7 Å³; Ir +0.02 e and 17.3 Å³", "elastic_dipole_eV": {"PBEsol": [-2.0, -16.1, -16.1, -2.3, -1.2, -1.2], "r²SCAN": [-1.7, -15.4, -15.4, -2.7, -1.2, -1.2], "RPBE": [-0.2, -13.3, -13.3, -2.5, -1.1, -1.1]}, "relaxation_volume_Å3": {"PBEsol": -4.7, "r²SCAN": -4.6, "RPBE": -4.3}}, "hop": {"largest_moves_between_its_ends": "Ir by (0.0, 1.9, -1.9) Å", "barrier_eV": {"PBEsol": 2.41, "r²SCAN": 2.3, "RPBE": 2.21}, "migration_dipole_eV": {"PBEsol": [14.4, 0.3, 0.3, -2.3, -1.2, -1.2], "r²SCAN": [14.5, 0.8, 0.8, -2.7, -1.2, -1.2], "RPBE": [13.5, 0.4, 0.4, -2.5, -1.1, -1.1]}, "migration_volume_Å3": {"PBEsol": 2.1, "r²SCAN": 2.3, "RPBE": 2.3}, "slopes_of_the_barrier": {"meV_per_%_of_biaxial_strain": {"(1 1 1)": {"PBEsol": -122, "r²SCAN": -131, "RPBE": -118}, "(1 -1 -1)": {"PBEsol": -72, "r²SCAN": -83, "RPBE": -76}, "(1 1 -1), (1 -1 1)": {"PBEsol": -51, "r²SCAN": -53, "RPBE": -47}}, "meV_per_%_of_strain_under_uniaxial_stress": {"[1 0 0]": {"PBEsol": -142, "r²SCAN": -140, "RPBE": -133}, "[0 1 0], [0 0 1]": {"PBEsol": 39, "r²SCAN": 35, "RPBE": 34}}}, "classical_rates_with_an_assumed_prefactor_of_1e13_per_s": {"at_400_°C": {"log10_of_hops_per_s": {"PBEsol": -5.0, "r²SCAN": -4.2, "RPBE": -3.6}, "factor_at_1_GPa_of_pressure": {"PBEsol": 0.8, "r²SCAN": 0.78, "RPBE": 0.78}, "range_of_the_methods_in_decades": 1.5}}}, "agreement_of_the_methods": "Each of the defect's volumes and slopes has 3 methods. Of the 8 that aren't close to zero, they agree on every sign, and their range is a median 10% of the largest size.", "series_in_PBEsol": {"hydrostatic_pressure": {"volume_change_%": [-1.5, 0.0, 1.5], "pressure_GPa": [6.04, 0.0, -5.57], "lowest_form": {"mean_distance_from_Cu_to_its_11_nearest_Ir_Å": [2.69, 2.707, 2.724], "mean_distance_from_an_empty_site_of_Ir_to_its_neighbours_Å": [2.654, 2.671, 2.69]}, "saddle": {"mean_distance_from_Cu_to_its_6_nearest_Ir_Å": [2.556, 2.57, 2.584], "mean_distance_from_an_empty_site_of_Ir_to_its_neighbours_less_any_that_has_left_its_site_Å": [2.705, 2.721, 2.737]}, "barrier_eV": [2.486, 2.411, 2.336]}, "biaxial_strain_on_(1 1 1)_unless_another_is_named": {"strain_%": [-2.0, -1.0, 0.0, 1.0, 2.0], "stress_GPa": [-19.63, -9.21, 0.0, 8.11, 15.22], "volume_change_per_unit_strain": 1.49, "lowest_form": {"plane": ["(1 1 1)", "(1 1 1)", null, "(1 -1 -1)", "(1 -1 -1)"], "mean_distance_from_Cu_to_its_11_nearest_Ir_Å": [2.671, 2.688, 2.707, 2.722, 2.738], "mean_distance_from_an_empty_site_of_Ir_to_its_neighbours_Å": [2.637, 2.654, 2.671, 2.69, 2.708]}, "saddle": {"plane": ["(1 1 -1)", "(1 1 -1)", null, "(1 1 1)", "(1 1 1)"], "mean_distance_from_Cu_to_its_6_nearest_Ir_Å": [2.543, 2.557, 2.57, 2.582, 2.593], "mean_distance_from_an_empty_site_of_Ir_to_its_neighbours_less_any_that_has_left_its_site_Å": [2.688, 2.704, 2.721, 2.736, 2.752]}, "barrier_eV": [2.478, 2.457, 2.411, 2.289, 2.155]}, "uniaxial_stress_along_[1 0 0]_unless_another_is_named": {"strain_%": [-1.0, 0.0, 1.0], "stress_GPa": [-5.1, 0.0, 4.96], "volume_change_per_unit_strain": 0.43, "lowest_form": {"direction": ["[1 0 0]", null, "[0 0 1]"], "mean_distance_from_Cu_to_its_11_nearest_Ir_Å": [2.703, 2.707, 2.714], "mean_distance_from_an_empty_site_of_Ir_to_its_neighbours_Å": [2.666, 2.671, 2.677]}, "saddle": {"direction": ["[0 1 0]", null, "[1 0 0]"], "mean_distance_from_Cu_to_its_6_nearest_Ir_Å": [2.571, 2.57, 2.585], "mean_distance_from_an_empty_site_of_Ir_to_its_neighbours_less_any_that_has_left_its_site_Å": [2.716, 2.721, 2.725]}, "barrier_eV": [2.364, 2.411, 2.269]}}, "run_times": ["PBEsol relaxation and search for lower states of the perfect supercell, in the DFT code (108 atoms): 64 s on 32 vCPUs (AMD EPYC).", "PBEsol relaxation and search for lower states, in the DFT code (107 atoms): 316 s on 32 vCPUs (AMD EPYC).", "PBEsol relaxations and searches for lower states under strain of the perfect supercell, in the DFT code, 7 runs (108 atoms): 132 to 537 s each on 32 vCPUs (AMD EPYC).", "PBEsol relaxations and searches for lower states under strain, in the DFT code, 3 runs (107 atoms): 624 to 1,619 s each on 32 vCPUs (AMD EPYC).", "PBEsol saddle search, in the DFT code (107 atoms): 476 s on 32 vCPUs (AMD EPYC).", "PBEsol saddle search and search for lower states, in the DFT code (107 atoms): 694 s on 32 vCPUs (AMD EPYC).", "PBEsol saddle searches and searches for lower states under strain, in the DFT code, 3 runs (107 atoms): 1,033 to 2,149 s each on 32 vCPUs (AMD EPYC).", "r²SCAN relaxation and search for lower states of the perfect supercell, in the DFT code (108 atoms): 136 s on 32 vCPUs (AMD EPYC).", "r²SCAN relaxation and search for lower states, in the DFT code (107 atoms): 705 s on 32 vCPUs (AMD EPYC).", "r²SCAN saddle search and search for lower states, in the DFT code (107 atoms): 2,164 s on 32 vCPUs (AMD EPYC).", "RPBE relaxation and search for lower states of the perfect supercell, in the DFT code (108 atoms): 66 s on 32 vCPUs (AMD EPYC).", "RPBE relaxation and search for lower states, in the DFT code (107 atoms): 334 s on 32 vCPUs (AMD EPYC).", "RPBE saddle search and search for lower states, in the DFT code (107 atoms): 602 s on 32 vCPUs (AMD EPYC)."]}